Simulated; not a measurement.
{"formula": "Y5Pd4Cu", "space_group": "P4/mmm", "property": "optical response and colour of a metal", "method": {"name": "r²SCAN", "program": "dft", "known_error": "In our tests on 21 metals, its reflectance near 633 nm missed the measured one by 4 percentage points in the median, but by 19 to 28 in copper, TiN and AuAl₂, and in an earlier test by 38 in VN."}, "notes": ["The spectrum is that of independent particles, without local fields or spin–orbit coupling. The free electrons' damping isn't calculated, but taken as 0.1 eV. The transitions between bands are smeared by 0.1 eV, and their lifetimes, which would smooth peaks and dips, are left out.", "A reflectance is a flat surface's at normal incidence, and the colour is that of its mirror reflection in daylight. They and ε are means over polarisations. The film is free-standing and has that mean ε, and the sunlight is AM1.5G. The sphere is far smaller than the wavelength, and a value for a range is a mean over photon energy.", "The lowest plasmon is taken as the first energy at which ε₁ rises through zero with an ε₂ under 2, or under 5 if that zero is sharp. The strongest peak of energy loss can lie far higher. Over 8 eV ε₁ often grazes zero, so the plasmon can be many eV wide, and another zero could have counted. Its energy hasn't been tested against measurement."], "structure": {"cell": {"a": 3.493, "c": 17.443}, "sites": [["Y", "1a", 0, 0, 0], ["Y", "2g", 0, 0, 0.2009], ["Y", "2g", 0, 0, 0.4016], ["Pd", "2h", 0.5, 0.5, 0.1006], ["Pd", "2h", 0.5, 0.5, 0.3009], ["Cu", "1d", 0.5, 0.5, 0.5]], "relaxed_in": "r²SCAN", "starting_structure": "a calculated one from the Alexandria database"}, "values": {"unscreened_plasma_energy_of_free_electrons_eV": 5.47, "least_unscreened_plasma_energy_over_polarisations_eV": 5.18, "polarisation_of_plasmon_and_onset": "none, as they are those of the mean ε", "lowest_plasmon_eV": 11.24, "interband_onset_eV": null, "reflectance_percent": {"450 nm": 32, "550 nm": 47, "633 nm": 60, "650 nm": 62}, "permittivity_at_633_nm": {"ε1": -6.4, "ε2": 8.0}, "interband_ε2": {"0.5 eV": 30, "0.75 eV": 14, "1 eV": 8.7, "1.25 eV": 11, "1.5 eV": 12, "2 eV": 7.1, "3 eV": 5.5, "5 eV": 11}, "plasmonic_quality_−ε1/ε2_at_633_nm": 0.8, "colour_CIELAB": {"L*": 75, "a*": 6, "b*": 18, "C*": 19}, "sunlight_absorbed_by_an_opaque_piece_percent": 39, "daylight_through_a_10_nm_film_percent": 51, "width_of_hyperbolic_range_eV": 0.0, "absorption_of_a_small_sphere_in_water_um2_per_um3": {"400 to 700 nm": 33, "700 to 1350 nm": 7.7}, "mean_interband_ε2_from_800_to_2500_nm": 13}, "ground_state": {"method": "r²SCAN", "program": "dft", "energy_above_hull_meV_per_atom": 36, "magnetic_order": "none"}, "notes_on_the_results": {"notes": ["The free electrons' plasma energy is 5.47 eV (5.6 across c and 5.2 along c). The mean ε₁ first rises through zero at 2.66 eV, but with an ε₂ of 5.8 that is too damped to count as a plasmon. The lowest zero that is sharp, or has little loss, is the plasmon at 11.24 eV.", "Up to 8 eV, the mean ε₂ of the transitions between bands has local peaks of 12 at 1.4 eV and 11 at 4.9 eV. It is already over 1 at 0.3 eV, the lowest energy that is looked at, so no onset is given. A clear window, in which it stays under 1 just above the plasmon, is looked for only where the plasmon lies under 5 eV.", "Between 0.5 and 5 eV, a small sphere of it in water absorbs with its most prominent peak at 2.37 eV, where its cross-section for each volume is 38 μm² per μm³ and ε is −1.9 + 5.9i for the polarisation that absorbs most. The sphere's plasmon needs ε₁ near −3.5 and a small ε₂.", "From 5.52 eV to 5.72 eV, ε₁ is negative for one polarisation and positive for another, and that is the widest of several such stretches. But to count as hyperbolic it has to be larger in size than ε₂ in both, and no such range is 0.05 eV wide. Within that stretch it comes nearest at 5.60 eV, where ε is 0.14 + 8.4i across c and −0.13 + 8.1i along c."]}, "run_times": {"this_property": ["r²SCAN single point with independent-particle optics (10 atoms, 324 k-points, 162-point k-mesh for the optics, 183 bands, k·p interpolation between the k-points): 2.0 min on 4 vCPUs (AMD EPYC)."]}}